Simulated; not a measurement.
{"formula": "TiMo3N4", "space_group": "Pm-3m", "property": "dilute substitutional solute", "of": {"solute": "Ni"}, "method": {"name": "r²SCAN supercell, relaxed in a fixed cell and corrected for its strain", "program": "dft", "known_error": "In pure non-magnetic metals, plain r²SCAN missed 22 measured heats of solution by 0.13 eV on average and up to 0.5, 32 changes of volume by 0.6 Å³ and up to 3.8, with transition metals' the worst, and 18 bindings with a vacancy by 0.07 eV and up to 0.2, and all three heats at saturation were 0.3 to 0.7 eV too high; no compound was checked; no magnet was checked in this functional."}, "notes": ["Those differ slightly, which adds to the error of any difference between the runs, and can by itself fail a check.", "No site between the atoms was calculated. Each relaxation kept its starting symmetry, so a lower form with less would have been missed. Zero-point motion and the entropy of vibrations are left out.", "An element's sites are numbered in the order in which the structure lists them."], "caution": "The crystal's structure or ground state is in some doubt; see the notes after the results.", "values": {"heat_of_solution_from_its_element_eV": null, "heat_of_solution_at_saturation_eV": null, "change_of_volume_Å3_per_solute_atom": null}, "structure": {"cell": {"a": 4.32}, "sites": [["Ti", "1a", 0, 0, 0], ["Mo", "3c", 0, 0.5, 0.5], ["N", "1b", 0.5, 0.5, 0.5], ["N", "3d", 0.5, 0, 0]], "relaxed_in": "r²SCAN", "starting_structure": "an ordered model of a disordered alloy, made by putting other elements into a structure from the Materials Project or the Crystallography Open Database and relaxing it with the learned potential PET-OMat"}, "ground_state": {"method": "r²SCAN", "program": "dft", "energy_above_hull_meV_per_atom": 311, "magnetic_order": "ferrimagnetic"}, "notes_on_the_results": {"notes": ["One atom of Ni took the place of one of Mo or N or Ti in a ferrimagnetic supercell of 72 atoms that repeats every 9.7 Å, and the atoms were relaxed in the fixed cell. Each of six unlike sites was calculated.", "With the Ni on Mo, a check fails. The crystal itself has a lower form, into which the defect lets it relax. With the atom put back, the supercell of 72 atoms relaxes to 113 meV per atom under the crystal, or 8.12 eV in all. There N has moved furthest, by 0.30 Å, and to within 0.1 Å the space group is R-3. It changes the moments of atoms over 5.3 Å away by up to 0.8 μB, so the supercell has left the crystal's magnetic state. So the numbers below are only as calculated, and none counts as a value.", "Its heat of solution on Mo is −0.46 eV, counted from ferromagnetic fcc Ni (space group Fm-3m), so dissolving it gives off heat. That is for the growth of the host that favours the solute most, with a chemical potential, counted from the element at 0 K, of 0.00 eV for Mo, in equilibrium with solid Mo₅N₆ (structure by analogy) and solid TiN from the Materials Project. It would be −0.45 eV on Mo, 1.16 eV on N1, 1.44 eV on Ti, 2.06 eV on N2 and 2.07 eV on N2, in the growth that favours each. At saturation the heat on Mo is −0.18 eV, with chemical potentials, counted from the elements at 0 K, of −0.28 eV for Ni and 0.00 eV for Mo, in equilibrium with solid Mo₅N₆ (structure by analogy), solid TiN from the Materials Project and solid Mo₃Ni₂N from the Materials Project. That heat depends on how stable solid Mo₅N₆ really is, for which only a predicted structure was used. With little or no cost even then, it may dissolve far beyond the dilute limit, or form a compound that isn't listed. The host lies 311 meV per atom above its competing phases, which set the chemical potentials. Its own atoms' are on average that much higher, and one element's may be several times that, which would shift the heats.", "Relaxing moves the nearest atoms: 6 N by 0.05 Å inwards on average. By the cell's stress and the host's bulk modulus, each atom of Ni would shrink the crystal by 3.4 Å³, or 34% of a mean atom's volume. The Ni has a moment of 1.38 μB, against the host's. It changes the crystal's net moment by −1.89 μB.", "With the Ni on N1, a check fails. The crystal itself has a lower form, into which the defect lets it relax. With the atom put back, the supercell of 72 atoms relaxes to 113 meV per atom under the crystal, or 8.12 eV in all. There N has moved furthest, by 0.30 Å, and to within 0.1 Å the space group is R-3. With the Ni on Ti, a check fails. The crystal itself has a lower form, into which the defect lets it relax. With the atom put back, the supercell of 72 atoms relaxes to 113 meV per atom under the crystal, or 8.12 eV in all. There N has moved furthest, by 0.30 Å, and to within 0.1 Å the space group is R-3. It changes the moments of atoms over 5.3 Å away by up to 0.9 μB, so the supercell has left the crystal's magnetic state. With the Ni on N2, a check fails. The crystal itself has a lower form, into which the defect lets it relax. With the atom put back, the supercell of 72 atoms relaxes to 113 meV per atom under the crystal, or 8.12 eV in all. There N has moved furthest, by 0.30 Å, and to within 0.1 Å the space group is R-3. It changes the moments of atoms over 5.3 Å away by up to 0.4 μB, so the supercell has left the crystal's magnetic state. With the Ni on N2, a check fails. The crystal itself has a lower form, into which the defect lets it relax. With the atom put back, the supercell of 72 atoms relaxes to 113 meV per atom under the crystal, or 8.12 eV in all. There N has moved furthest, by 0.30 Å, and to within 0.1 Å the space group is R-3. That bears on no value, but does on any figure above for that site or pair.", "The remaining notes are on the crystal's structure and ground state.", "Only some starts reach its moments, and DFT often gives such a metal moments that the real one lacks, so this one's may not be real."]}, "run_times": {"this_property": ["Choice of a supercell: 2 s on 16 vCPUs (AMD EPYC).", "r²SCAN single point, 27 runs (spin-polarised): from 59 s (72 atoms, 3×3×3 k-mesh) to 9.7 min (8 atoms, 1,944 k-points) on 16 vCPUs, summing to 2.0 h.", "r²SCAN relaxation in a fixed cell, 12 runs (72 atoms, 3×3×3 k-mesh, spin-polarised): from 83 s (2 steps) to 6.0 min (12 steps) on 16 vCPUs (AMD EPYC), summing to 44 min.", "r²SCAN relaxation in a fixed cell (72 atoms, 3×3×3 k-mesh, spin-polarised, 16 steps): 38 min on 16 vCPUs (AMD EPYC).", "r²SCAN relaxation in a fixed cell (72 atoms, 3×3×3 k-mesh, spin-polarised, 13 steps): 2.1 h on 32 vCPUs (AMD EPYC).", "r²SCAN relaxation in a fixed cell, with its SCF unconverged (72 atoms, 3×3×3 k-mesh, spin-polarised): 12 min on 16 vCPUs (AMD EPYC).", "Together these used 125 vCPU-hours.", "Its runs, timed or not, include those on the perfect crystal, but not any shared ones behind its elements' energies and its competing phases."]}}